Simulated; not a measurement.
{"formula": "Tb6CoTe2", "space_group": "Pmc2_1", "property": "surface energy and work function", "of": {"face": "(0 0 1)", "terminations": ["Tb, with Tb at 0.21 Å and Tb at 0.37 Å beneath it as cut", "Tb, with Tb at 0.14 Å and Te at 1.02 Å beneath it as cut"]}, "method": {"name": "r²SCAN+rVV10 on a slab", "program": "our DFT code", "known_error": "In our r²SCAN tests on four faces of Fe and Ni, work functions were 0.25 to 1.0 eV too low, and Fe's mean surface energy matched measurement; other magnets' are untested."}, "notes": ["The slab was started in the crystal's magnetic order, and no other was tried at the face.", "The surface stress is rough: in our test on one face of a metal, it went from 0.8 to 1.9 N/m with the mesh and the thickness.", "The moments are sizes, for each element's outermost atoms, however deep those lie. Each is within a sphere whose radius is about 0.4 of its atom's shortest bond, so a change in that bond at the face changes the value by that alone.", "The cut breaks 17.8 Tb–Tb (3.48 to 3.64 Å), 14.2 Tb–Te (3.21 to 3.31 Å) and 1.8 Tb–Co (3.54 Å) bonds per nm², for the two new faces together.", "The slab's two sides differ, so its energy and stress are their means, and any pair of numbers is in the order of the terminations.", "The slab is bare and stoichiometric. A learned potential (PET-OMat) chose its cut and starting positions, from which r²SCAN+rVV10 relaxed it, with its middle held. A reconstruction may have been missed, and no other thickness was tried.", "The values leave out spin–orbit coupling.", "The remaining notes are on the crystal's structure and ground state.", "Tb is calculated as trivalent, with its 4f electrons held in the core, so their moment and levels are left out. Its PAW file is pslibrary's, regenerated with an added f projector that was set by agreement with VASP.", "The ground state's values with spin–orbit coupling are our DFT code's without it, plus the changes that VASP finds in r²SCAN, since our DFT code can't add it with our PAW files that hold 4f electrons in the core.", "r²SCAN+rVV10 can give a metal moments that are too large, or that the real one lacks, and can choose the wrong order."], "caution": "Some of these results are doubtful; see the notes after them.", "structure": {"cell": {"a": 3.925, "b": 14.325, "c": 8.395}, "sites": [["Tb", "2a", 0, 0.0448, 0], ["Tb", "2a", 0, 0.2498, 0.3856], ["Tb", "2a", 0, 0.4451, 0.9805], ["Tb", "2b", 0.5, 0.1357, 0.6788], ["Tb", "2b", 0.5, 0.2459, 0.0251], ["Tb", "2b", 0.5, 0.3687, 0.6621], ["Co", "2a", 0, 0.2699, 0.8058], ["Te", "2b", 0.5, 0.0825, 0.2952], ["Te", "2b", 0.5, 0.4164, 0.2832]], "relaxed_in": "r²SCAN+rVV10", "starting_structure": "a calculated one from the Materials Project", "slab": {"atoms": 72, "thickness_A": 16.8, "surface_cell": {"a": 3.93, "b": 28.65, "gamma": 90.0}}}, "values": {"mean_surface_energy_J_per_m2": 0.98, "work_function_eV": [3.35, 2.88], "mean_tensile_surface_stress_averaged_over_directions_N_per_m": 0.7, "outer_atoms_move_out_from_slab_middle_A": [{"Tb": 0.14}, {"Tb": 0.03}], "moment_within_spheres_of_topmost_atoms_μB": [{"Co": 0.29}, {"Co": 0.23}], "their_moment_within_spheres_in_the_crystal_μB": [{"Co": 0.79}, {"Co": 0.79}]}, "ground_state": {"method": "r²SCAN+rVV10", "program": "our DFT code", "energy_above_hull_meV_per_atom": 6, "magnetic_order_without_4f_moments": "antiferromagnetic"}, "notes_on_the_results": {"notes": ["Those differ slightly, which adds to the error of any difference between the runs, and can by itself fail a check.", "Another cut of this face gives 1.05 J/m², as the mean of its two sides.", "The remaining notes are on the crystal's structure and ground state.", "The crystal's relaxation began in space group P-62m with 9 atoms in the primitive cell, and didn't keep that symmetry.", "Its lanthanide's own metal may have a lower magnetic order or stacking than we have counted, which could raise the energy above the hull slightly."]}, "run_times": {"this_property": ["The learned potential PET-OMat, first guess at the structure, which DFT may not use (36 atoms): 9 s on 4 vCPUs (AMD EPYC).", "The learned potential PET-OMat, screening and relaxations of candidate slabs, 4 runs: from 93 s (at most 96 atoms, 1 face) to 3.1 min (at most 109 atoms, 4 faces) on 16 vCPUs, summing to 7.9 min.", "Our DFT code, r²SCAN+rVV10 relaxation in a fixed cell, 2 runs (36 atoms, 50 k-points, spin-polarised, cell with vacuum, 6 steps): 15 to 37 min each on 16 vCPUs (AMD EPYC).", "Our DFT code, r²SCAN+rVV10 relaxation in a fixed cell, 4 runs (72 atoms, 20 k-points, spin-polarised, cell with vacuum): from 11 min (6 steps) to 55 min (13 steps) on 32 vCPUs (AMD EPYC), summing to 2.1 h.", "Our DFT code, r²SCAN+rVV10 single point, 4 runs (36 atoms, spin-polarised): from 15 min (294 k-points) to 26 min (252 k-points) on 16 vCPUs (AMD EPYC), summing to 79 min.", "Our DFT code, r²SCAN+rVV10 single point, 3 runs (72 atoms, 28 k-points, spin-polarised, cell with vacuum): 22 to 31 min each on 32 vCPUs, summing to 75 min.", "Our DFT code, r²SCAN+rVV10 single point, with its SCF unconverged (36 atoms, 98 k-points, spin-polarised, cell with vacuum): 69 min on 16 vCPUs (AMD EPYC).", "Our DFT code, r²SCAN+rVV10 single point (36 atoms, 98 k-points, spin-polarised, cell with vacuum): 1.9 h on 32 vCPUs (Intel Xeon).", "Our DFT code, r²SCAN+rVV10 relaxation in a fixed cell, with its SCF unconverged, 2 runs (72 atoms, 20 k-points, spin-polarised, cell with vacuum): 2.6 to 4.4 h each on 32 vCPUs (AMD EPYC).", "Our DFT code, r²SCAN+rVV10 relaxation in a fixed cell, out of memory (72 atoms, 20 k-points, spin-polarised, cell with vacuum): 11 s on 32 vCPUs (AMD EPYC).", "Together these used 448 vCPU-hours.", "These runs were for 6 cuts of its faces together."]}}